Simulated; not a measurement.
{"formula": "Ca2LaAgSe4", "space_group": "P2/m", "property": "Seebeck coefficient against doping and temperature", "of": {"carriers": "electrons"}, "method": {"name": "Boltzmann equation at a constant relaxation time, on r²SCAN's bands with spin–orbit coupling and without rVV10", "program": "The DFT code and BoltzTraP2 26.3.1", "known_error": "In our only tests with gaps over 1 eV in r²SCAN, on three oxides and TiCoSb, whose gaps reach 2.2 eV, it fell short of all 14 measured coefficients, typically by a third."}, "notes": ["BoltzTraP2 interpolated the bands from 460 k-points that symmetry leaves distinct, and misses further points near the edges by about 1 meV.", "Each mass is that of one parabolic band with as many electrons and the same conductivity or Seebeck coefficient.", "While one sign of carrier conducts, the coefficient depends on how the relaxation time changes with energy, and not on its length. The second set of values has scattering in proportion to the density of states, which in doped crystals missed measurements by more, nearly always falling short, and sometimes had the wrong sign.", "The highest power factor is sought among the dopings of 10¹⁷ to 10²¹ per cm³ that give the coefficient the carriers' own sign, and leave the Fermi level within 0.5 eV of the gap.", "Doping only moves the Fermi level in the static crystal's bands, which is crude at 10²¹ per cm³. Phonon drag and polarons are left out, and whether the crystal can be so doped or so heated isn't calculated.", "The remaining notes are on the crystal's structure and ground state.", "r²SCAN+rVV10 puts Cu's and Ag's filled d levels too high, so such a compound's gap is typically 0.6 to 1.1 eV too narrow, and can close."], "caution": "Some of these results are doubtful; see the notes after them.", "structure": {"cell": {"a": 7.123, "b": 4.244, "c": 7.33, "beta": 109.55}, "sites": [["Ag", "1a", 0, 0, 0], ["Ca", "1f", 0, 0.5, 0.5], ["Ca", "1g", 0.5, 0, 0.5], ["La", "1e", 0.5, 0.5, 0], ["Se", "2m", 0.2476, 0, 0.744], ["Se", "2n", 0.2478, 0.5, 0.251]], "relaxed_in": "r²SCAN+rVV10", "starting_structure": "a calculated one from the Alexandria database"}, "values": {"net_doping_per_cm3": [1e+18, 1e+19, 1e+20, 1e+21], "seebeck_coefficient_microvolt_per_K": {"300 K": [-491, -296, -124, -18], "600 K": [-576, -379, -188, -37], "900 K": [-616, -421, -226, -57]}, "seebeck_coefficient_with_scattering_by_density_of_states_microvolt_per_K": {"300 K": [-433, -241, -93, -13], "600 K": [-536, -340, -161, -25], "900 K": [-588, -392, -202, -36]}, "seebeck_coefficient_by_axis_microvolt_per_K": {"best conducting": {"300 K": [-492, -297, -125, -18], "600 K": [-577, -380, -188, -36], "900 K": [-616, -421, -226, -54]}, "second": {"300 K": [-492, -298, -125, -19], "600 K": [-578, -380, -188, -38], "900 K": [-617, -422, -226, -58]}, "third": {"300 K": [-450, -253, -68, 4], "600 K": [-511, -313, -118, -70], "900 K": [-536, -359, -167, -264]}}, "conductivity_over_relaxation_time_1e18_per_ohm_m_s": {"300 K": [0.053, 0.53, 5.1, 41], "600 K": [0.05, 0.5, 4.9, 41], "900 K": [0.049, 0.48, 4.7, 40]}, "conductivity_over_relaxation_time_by_axis_1e18_per_ohm_m_s": {"best conducting": {"300 K": [0.08, 0.8, 7.8, 63], "600 K": [0.077, 0.77, 7.5, 62], "900 K": [0.074, 0.73, 7.2, 60]}, "second": {"300 K": [0.076, 0.75, 7.4, 60], "600 K": [0.073, 0.73, 7.1, 60], "900 K": [0.07, 0.7, 6.9, 58]}, "third": {"300 K": [0.0033, 0.032, 0.22, 0.29], "600 K": [0.0021, 0.02, 0.15, 0.33], "900 K": [0.0015, 0.014, 0.12, 0.62]}}, "undoped_seebeck_coefficient_microvolt_per_K": {"900 K": -384}, "undoped_seebeck_coefficient_with_scattering_by_density_of_states_microvolt_per_K": {"900 K": -724}, "undoped_seebeck_coefficient_by_axis_microvolt_per_K": {"best conducting": {"900 K": -377}, "second": {"900 K": -441}, "third": {"900 K": 520}}, "undoped_conductivity_over_relaxation_time_1e18_per_ohm_m_s": {"900 K": 0.0045}, "undoped_conductivity_over_relaxation_time_by_axis_1e18_per_ohm_m_s": {"best conducting": {"900 K": 0.0069}, "second": {"900 K": 0.0064}, "third": {"900 K": 0.00034}}, "undoped_carriers_of_each_sign_per_cm3": {"900 K": 7.1e+16}, "fermi_level_above_the_conduction_band_bottom_eV": {"300 K": [-0.08, -0.02, 0.07, 0.39], "600 K": [-0.22, -0.1, 0.04, 0.39], "900 K": [-0.38, -0.2, 0.0, 0.38]}, "conductivity_mass_in_electron_masses": {"300 K": [0.53, 0.53, 0.55, 0.69], "600 K": [0.56, 0.56, 0.57, 0.7], "900 K": [0.58, 0.58, 0.59, 0.71]}, "seebeck_mass_in_electron_masses": {"300 K": [0.98, 0.99, 1.0, 0.61], "600 K": [0.95, 0.95, 0.93, 0.62], "900 K": [0.88, 0.88, 0.86, 0.65]}, "highest_power_factor_over_relaxation_time_1e10_W_per_m_K2_s": {"300 K": 8.0, "600 K": 18, "900 K": 26}, "doping_at_that_power_factor_per_cm3": {"300 K": 9e+19, "600 K": 1e+20, "900 K": 2e+20}, "seebeck_coefficient_at_that_power_factor_microvolt_per_K": {"300 K": -134, "600 K": -160, "900 K": -166}, "gap_of_these_bands_eV": 1.3}, "ground_state": {"method": "r²SCAN+rVV10", "program": "dft", "energy_above_hull_meV_per_atom": 77, "magnetic_order": "none"}, "notes_on_the_results": {"notes": ["The bands have a gap of 1.30 eV, against a gap of 1.32 eV without spin–orbit coupling. r²SCAN puts empty f bands too low and filled ones too high, so these results would be unreliable if the narrow f bands of La lay near a band edge, which this calculation doesn't tell.", "Within 0.3 eV of their bottom, the conduction bands have minima at Γ (one valley).", "The undoped values hang on the gap, and the coefficient above all on the assumption that electrons and holes have the same relaxation time. At 900 K they hold only for a perfect crystal, since a real one's defects can outnumber so few carriers. At 300 and 600 K the gap is too wide for the sums to give them.", "The values without an axis are for grains of all orientations side by side. In so low a symmetry the axes are the conductivity's principal ones, which are found anew at each doping and temperature. It can conduct under 5% as well along the third as it does at best, so the coefficient there is of little use, and a few carriers of the other sign can set it."]}, "run_times": {"this_property": ["r²SCAN single point, 2 runs (8 atoms): 8 s (48 k-points) and 19 s (200 k-points) on 4 vCPUs (AMD EPYC).", "r²SCAN single point with band energies, 3 runs (8 atoms, 48 k-points): from 13 s (bands at 26 k-points) to 20 s (bands at 115 k-points) on 4 vCPUs (AMD EPYC), summing to 50 s.", "r²SCAN+SOC single point with band energies, 3 runs (8 atoms, 48 k-points): from 23 s (bands at 63 k-points) to 88 s (bands at 246 k-points) on 16 vCPUs (Intel Xeon), summing to 3.0 min.", "BoltzTraP2, band interpolation and Boltzmann transport (8 atoms, 7 bands, 460 irreducible k-points): 3 s on 4 vCPUs (AMD EPYC).", "BoltzTraP2, band interpolation and search for valleys (8 atoms, 7 bands, 460 irreducible k-points): 2 s on 4 vCPUs (AMD EPYC).", "Together these used 54 vCPU-minutes."]}}